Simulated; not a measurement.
{"formula": "TlNbV2O8", "space_group": "Pnma", "property": "orbital make-up of the electronic states", "method": {"name": "r²SCAN, with Löwdin's projections of the states", "program": "our DFT code", "known_error": "In our tests on 61 crystals, our DFT code and VASP agreed within 0.05 eV on a centre and 1 point on a share nine times in ten, but another choice of orbitals often changes a share by 10 to 60% of itself, and typically moves a centre by 0.1 eV, or by 0.3 for an early metal's d and 0.7 for a metal's p."}, "notes": ["Our DFT code projects the states on free atoms' orbitals, made orthogonal by Löwdin's method, and our own script averages over energy, so counts and shares are approximate.", "A shell's centre is the mean energy of the middle 80% of its filled states, over all its element's atoms, and its marks are the means around their 10% and 90% points. Its count includes its share of the bonds, so a formally empty shell has one too.", "What a shell has below the lowest energy that is counted, as in the 2s bands of N, O and F, is left out, so its count can be short.", "Energies are from the valence-band top, and states are counted down to −12 eV, or −17 for Tl 6s. A shell may have gaps between its marks, so its centre is a mean and needn't be a level. Weight in a distant band can pull a mark far out, and the centre too.", "The shares of the highest filled and the lowest empty state are means over any states that are degenerate with them. Those within 0.3 eV can differ, since a flatter band nearby can outweigh that state.", "The rest of the states lies in shells that aren't named, such as most elements' outer s, or in no orbital, as between the atoms. Most metals' empty p shells aren't projected on, so their neighbours' counts and shares take in part of that weight.", "These states are calculated without spin–orbit coupling, which would split Tl 6p.", "The remaining notes are on the crystal's structure and ground state.", "In our tests on thirteen oxides of pentavalent V, the gap in r²SCAN was from 13% narrower than the measured one to 30% wider, and more often wider."], "values": {"filled_shells": {"Tl 6s": {"electrons_per_atom": 1.9, "centre_eV": -1.82, "lower_mark_eV": -4.3, "upper_mark_eV": -0.1}, "Tl 6p": {"electrons_per_atom": 0.4, "centre_eV": -2.34, "lower_mark_eV": -3.8, "upper_mark_eV": -0.4}, "Nb 4d": {"electrons_per_atom": 2.4, "centre_eV": -3.73, "lower_mark_eV": -4.8, "upper_mark_eV": -1.6}, "V 3d": {"electrons_per_atom": 2.9, "centre_eV": -2.97, "lower_mark_eV": -4.5, "upper_mark_eV": -1.4}, "O 2p": {"electrons_per_atom": 4.8, "centre_eV": -2.09, "lower_mark_eV": -4.2, "upper_mark_eV": -0.4}}, "shares_within_0.3_eV_of_the_valence_band_top_percent": {"O 2p": 79, "Tl 6s": 16, "V 3d": 3, "Tl 6p": 1, "the rest": 2}, "shares_within_0.3_eV_of_the_conduction_band_bottom_percent": {"V 3d": 47, "Nb 4d": 36, "O 2p": 13, "Tl 6p": 1, "the rest": 3}, "shares_of_the_highest_filled_state_percent": {"O 2p": 78, "Tl 6s": 17, "V 3d": 2, "Tl 6p": 2, "the rest": 1}, "shares_of_the_lowest_empty_state_percent": {"V 3d": 48, "Nb 4d": 39, "O 2p": 11, "Tl 6p": 1, "the rest": 2}}, "structure": {"cell": {"a": 15.041, "b": 5.603, "c": 8.815}, "sites": [["Tl", "4c", 0.1185, 0.25, 0.069], ["Nb", "4c", 0.3763, 0.25, 0.1752], ["V", "4c", 0.2153, 0.25, 0.48], ["V", "4c", 0.476, 0.25, 0.793], ["O", "4c", 0.1316, 0.25, 0.3655], ["O", "4c", 0.3119, 0.25, 0.3677], ["O", "4c", 0.3946, 0.25, 0.6731], ["O", "4c", 0.4371, 0.25, 0.9765], ["O", "8d", 0.0427, -0.0001, 0.7455], ["O", "8d", 0.2083, 0.5066, 0.5915]], "relaxed_in": "r²SCAN", "starting_structure": "a calculated one from the Materials Project"}, "ground_state": {"method": "r²SCAN", "program": "our DFT code", "energy_above_hull_meV_per_atom": 0, "magnetic_order": "none"}, "run_times": {"this_property": ["Our DFT code, r²SCAN single point with density of states (48 atoms, 45 k-points, 280-point k-mesh for the density of states): 4.3 min on 16 vCPUs (Intel Xeon)."]}}